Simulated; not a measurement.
{"formula": "Na3Np2MoN6", "space_group": "C2/m", "property": "effective masses", "method": {"name": "r²SCAN without spin–orbit coupling or phonons, as the bare bands' conductivity masses, averaged over each edge's carriers at 300 K", "program": "The DFT code and BoltzTraP2 26.3.1", "known_error": "We have no test on magnets or on f bands, whose masses depend strongly on the functional."}, "notes": ["A carrier's mass is the harmonic mean over directions.", "The distance to the next band is the least at one k-point, among the states within 0.1 eV of the edge.", "The moments are held in their order, which a real crystal may have lost at 300 K. Another order, even of nearly the same energy, can halve or double a heavy mass.", "Values are capped at 50 mₑ. A heavier mass is only rough, and the interpolation's noise can make it far too light.", "In reality an actinide's 5f bands are much changed by spin–orbit coupling and by correlation, which are left out, so the figures for any edge that is made of them are only a rough guide.", "The remaining notes are on the crystal's structure and ground state.", "A partly filled 5f shell has several states in r²SCAN, and a calculation can end in one that is up to 0.1 eV per atom above the lowest, with another gap and another ranking of the magnetic orders.", "The ground state's moments on neptunium are the spins alone, without the orbital moments that spin–orbit coupling brings. The real moments on neptunium, and their order, may be quite different, or they may vanish.", "r²SCAN puts the filled 5f levels of neptunium too high and the empty ones too low, so the real gap may be much wider than r²SCAN's.", "The ground state's two gaps alone don't show whether spin–orbit coupling has inverted the bands.", "r²SCAN can choose the wrong magnetic order, or give one to a crystal that really has none."], "caution": "Some of these results are doubtful; see the notes after them.", "structure": {"cell": {"a": 5.744, "b": 9.954, "c": 5.934, "beta": 108.61}, "sites": [["Na", "2a", 0, 0, 0], ["Na", "4g", 0, 0.3411, 0], ["Np", "4h", 0, 0.1669, 0.5], ["Mo", "2d", 0, 0.5, 0.5], ["N", "4i", 0.2383, 0, 0.6896], ["N", "8j", 0.2246, 0.3382, 0.6902]], "relaxed_in": "r²SCAN", "starting_structure": "a calculated one from the Alexandria database"}, "values": {"electron_mass_mₑ": 0.48, "electron_masses_by_direction_mₑ": {"along b": 0.3, "along a": 0.34, "normal to the ab plane": "over 50"}, "electron_density_of_states_mass_mₑ": 7.1, "effective_density_of_conduction_states_at_300_K_per_cm3": 4.8e+20, "distance_to_the_next_conduction_band_of_its_spin_eV": 0.04, "hole_mass_mₑ": 0.43, "hole_masses_by_direction_mₑ": {"along b": 0.27, "along a": 0.31, "normal to the ab plane": "over 50"}, "hole_density_of_states_mass_mₑ": 4.7, "effective_density_of_valence_states_at_300_K_per_cm3": 2.5e+20, "distance_to_the_next_valence_band_of_its_spin_eV": 0.09}, "ground_state": {"method": "r²SCAN", "program": "dft", "energy_above_hull_meV_per_atom": 50, "magnetic_order": "antiferromagnetic", "kind_of_order_is_decided_in_this_method": false}, "notes_on_the_results": {"notes": ["Electrons: 0.30 mₑ along b, 0.34 along a and over 5000 normal to the ab plane, with a harmonic mean of 0.48. Their density-of-states mass, with all bands and valleys, is 7.11 mₑ. At the edge's own wavevector, the next band of its spin lies 0.20 eV higher. Among the states within 0.1 eV of the edge, that vertical distance falls to about 0.04 eV.", "Holes: 0.27 mₑ along b, 0.31 along a and 350 normal to the ab plane, with a harmonic mean of 0.43. Their density-of-states mass, with all bands and valleys, is 4.68 mₑ. At the edge's own wavevector, the next band of its spin lies 0.25 eV lower. Among the states within 0.1 eV of the edge, that vertical distance falls to about 0.09 eV.", "The real crystal may be a metal, without these band edges.", "The magnetic cell is twice as large as the crystal's primitive cell. That folds the bands, so the next band can be the same one, brought from another wavevector.", "The interpolation failed our checks on a uniform k-mesh of 180 points, so these masses are from one of 500, with any finer points near the band edges.", "The remaining notes are on the crystal's structure and ground state.", "The magnetic order is undecided, since the lowest states are too close to rank with confidence.", "The gap depends on the order: in r²SCAN and on the same k-points, another state, with a net moment of 5.0 μB per formula unit, has a gap that is 0.07 eV narrower."]}, "run_times": {"this_property": ["r²SCAN single point with band energies, 16 runs (24 atoms, 147 k-points, spin-polarised): from 49 s (bands at 81 k-points) to 3.6 min (bands at 366 k-points) on 16 vCPUs, summing to 41 min.", "BoltzTraP2, band interpolation and Boltzmann transport (24 atoms, 10 bands, 720 irreducible k-points): 38 s on 4 vCPUs (AMD EPYC).", "BoltzTraP2, band interpolation and Boltzmann transport (24 atoms, 10 bands, 1,696 irreducible k-points): 2.4 min on 32 vCPUs (AMD EPYC).", "Together these used 12 vCPU-hours."]}}